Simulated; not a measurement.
{"reaction": "AlH2(iBu) → AlH2 + iBu", "what": "Loss of iBu from dihydrido(isobutyl)aluminium as a radical, in the gas", "ligands": {"iBu": "isobutyl"}, "about": "Each species is calculated as one uncharged molecule in vacuum, in its lowest form found, whatever its form in a real solid, liquid or vapour. Molecules are chosen to fill series, and some have never been made.", "series": ["Loss of iBu from MH2(iBu) as a radical, in the gas", "Loss of X from AlH2X as a radical, in the gas", "Loss of iBu from Al(iBu)Z2 as a radical, in the gas"], "method": {"program": "The DFT code, in Gaussian basis sets, with all electrons and scalar relativity (X2C).", "structures": "Shapes, conformers and spins were searched with the learned potential OrbMol-v2. The lowest few of each spin were then relaxed in PBE0-D3(BJ), which also gave the harmonic vibrations. That used x2c-TZVPPall on C and H, and the energies' basis on other atoms.", "energies": "Single points on those structures, each with a search for lower electronic states, in x2c-TZVPPall (quadruple zeta from K on) with added diffuse functions, and with no counterpoise correction. Open shells are unrestricted, and so is a singlet where that lowers it. Each species has the spin that is lowest in ωB97M-V, which is the main method. ωB97M(2) is a double hybrid.", "CCSD(T)": "On restricted Hartree–Fock orbitals, in x2c-TZVPPall, plus MP2's change on going to x2c-QZVPPall with added diffuse functions. Hf to Hg instead have cc-pwCVTZ-PP and cc-pwCVQZ-PP, with core potentials. The valence is correlated, with any shells just under it, and the rest is frozen. It isn't extrapolated to a complete basis.", "thermal_terms": "An ideal gas at 1 bar, of rigid rotors with PBE0-D3(BJ)'s unscaled harmonic vibrations. The entropy of modes under about 100 cm⁻¹ is damped by Grimme's formula. Only one conformer counts, so entropies and free energies of floppy molecules are rough. All the methods share these terms, and the spin–orbit shift.", "charges_and_bond_orders": "Intrinsic charges and spin populations come from the DFT code's own form of intrinsic atomic orbitals, and bond orders are Wiberg–Mayer indices in similar orbitals.", "spin_orbit_coupling": "Only degenerate radicals' first-order lowering is counted, from their PBE0 orbitals, or for a free atom from the DFT code's built-in PBE atom."}, "check_against_measurements": "This reaction counts as unchecked, as the check had too few cases like it. On 36 measured main-group bond enthalpies (nearly all to H, halogens or alkyls, and none of them to Ga or In), ωB97M-V is off by a mean of 10 kJ/mol (3.1%), and passes the marks that were set beforehand.", "check_of_the_search": "Of 139 random reactions that were searched again, with 2.5 times the effort and other random starts, 0 of 263 species and 2 of 32 saddles came out over 4 kJ/mol lower. The largest fall in a barrier was 41 kJ/mol (13%). The reaction enthalpies moved by a mean of 0.1 kJ/mol (0.04%). That leaves out 1 whose repeat hadn't ended.", "products_less_reactants": {"enthalpy_at_298_K_kJ_per_mol": {"ωB97M-V": 334.9, "PBE0-D3(BJ)": 310.4, "r²SCAN-D4": 297.1, "ωB97M(2)": 331.4, "CCSD(T)": 324.6}, "agreement": "The 5 values agree on its sign. They span 38 kJ/mol, or 11% of ωB97M-V's.", "its_parts_kJ_per_mol": {"ωB97M-V electronic energy": 348.7, "spin–orbit shift": 0.0, "PBE0-D3(BJ) zero-point energy": -18.7, "heating to 298 K": 4.9}, "PBE0-D3(BJ)_entropy_at_298_K_J_per_mol_K": 172, "ωB97M-V_Gibbs_energy_at_1_bar_kJ_per_mol": {"298 K": 284, "500 K": 248, "700 K": 212}, "D3(BJ)_dispersion's_part_of_PBE0's_value_kJ_per_mol": 8.5}, "the_broken_bond_in_PBE0-D3(BJ)": {"ligand": "iBu", "distances_Å": {"Al–C": 1.962}, "bond_order": 0.85, "relaxed_force_constant_N_per_m": 218, "ligand's_intrinsic_charge_e": -0.34, "ligand's_Bader_charge_e": -0.74, "electronic_energy_to_part_the_unrelaxed_fragments_kJ_per_mol": 363, "their_relaxation_afterwards_kJ_per_mol": {"the rest": 0, "the ligand": -39}}, "ceilings_on_the_rate": {"method": "A rough ceiling, as no path was searched: the equilibrium constant, times the rate at which the two products would rejoin if every collision of hard spheres 5 Å across did so, and at most kT/h. A barrier to rejoining, a change of spin or the need to line up makes the real rate lower, perhaps by powers of ten. It's the forward rate alone, in the high-pressure limit, so a small molecule at a reactor's pressure can be far slower, and a surface far faster. The rates aren't checked against measurements, and an error of 10 kJ/mol changes one 8-fold at 300 °C. The methods share their entropies, whose error can be tenfold too, and isn't in the spread.", "200 °C": {"log10_of_the_rate_per_s": {"ωB97M-V": -17.9, "PBE0-D3(BJ)": -15.2, "r²SCAN-D4": -13.8, "ωB97M(2)": -17.6, "CCSD(T)": -16.8}, "spread_across_methods_in_powers_of_ten": 4.2, "in_ωB97M-V": {"set_by": "the products' parting", "ΔH_kJ_per_mol": 335, "log10_of_the_prefactor_of_exp(−ΔH/RT)_per_s": 19.0}}, "300 °C": {"log10_of_the_rate_per_s": {"ωB97M-V": -11.5, "PBE0-D3(BJ)": -9.3, "r²SCAN-D4": -8.1, "ωB97M(2)": -11.2, "CCSD(T)": -10.6}, "spread_across_methods_in_powers_of_ten": 3.4, "in_ωB97M-V": {"set_by": "the products' parting", "ΔH_kJ_per_mol": 334, "log10_of_the_prefactor_of_exp(−ΔH/RT)_per_s": 19.0}}, "400 °C": {"log10_of_the_rate_per_s": {"ωB97M-V": -7.0, "PBE0-D3(BJ)": -5.1, "r²SCAN-D4": -4.1, "ωB97M(2)": -6.7, "CCSD(T)": -6.2}, "spread_across_methods_in_powers_of_ten": 2.9, "in_ωB97M-V": {"set_by": "the products' parting", "ΔH_kJ_per_mol": 333, "log10_of_the_prefactor_of_exp(−ΔH/RT)_per_s": 18.9}}}, "species": [{"species": "AlH2(iBu)", "name": "dihydrido(isobutyl)aluminium", "formula": "C4H11Al", "spin": "singlet", "starts_relaxed": {"by the learned potential": 32, "by DFT, until clearly higher": 3}, "in_PBE0-D3(BJ)": {"bonds_to_the_centre": [{"ligand": "H", "count": 2, "distances_Å": {"Al–H": 1.59}, "bond_order": 0.93, "relaxed_force_constant_N_per_m": 206, "ligand's_intrinsic_charge_e": -0.23}, {"ligand": "iBu", "count": 1, "distances_Å": {"Al–C": 1.962}, "bond_order": 0.85, "relaxed_force_constant_N_per_m": 218, "ligand's_intrinsic_charge_e": -0.34}], "angles_degrees": {"C–Al–H": [118, 124], "H–Al–H": [118]}, "centre's_charge_e": {"intrinsic": 0.8, "Bader": 2.24}, "dipole_moment_D": 1.02, "highest_filled_level_eV": -7.48, "orbital_gap_eV": 6.21, "zero_point_energy_kJ_per_mol": 351.4, "entropy_at_298_K_J_per_mol_K": 355, "strongest_harmonic_infrared_bands_[cm⁻¹,km/mol]": [[698, 156], [795, 288], [1897, 421], [3100, 74], [3114, 61]], "atoms_Å": "Al 0.000 0.000 0.000; H -1.290 0.270 -0.889; H 0.367 -1.505 0.359; C 3.327 0.465 0.690; C 2.298 1.292 1.448; C 1.933 0.625 2.765; C 1.055 1.544 0.593; H 3.608 0.946 -0.250; H 4.236 0.322 1.278; H 2.929 -0.528 0.456; H 2.761 2.259 1.684; H 1.207 1.220 3.324; H 1.495 -0.364 2.590; H 2.811 0.485 3.400; H 1.326 2.101 -0.315; H 0.361 2.212 1.122"}}, {"species": "AlH2", "name": "aluminium dihydride", "formula": "H2Al", "spin": "doublet", "⟨S²⟩_in_ωB97M-V": 0.751, "starts_relaxed": {"by the learned potential": 8, "by DFT, until clearly higher": 3}, "in_PBE0-D3(BJ)": {"bonds_to_the_centre": [{"ligand": "H", "count": 2, "distances_Å": {"Al–H": 1.601}, "bond_order": 0.94, "relaxed_force_constant_N_per_m": 193, "ligand's_intrinsic_charge_e": -0.22}], "angles_degrees": {"H–Al–H": [118]}, "centre's_charge_e": {"intrinsic": 0.43, "Bader": 1.45}, "centre's_intrinsic_spin_population": 0.88, "dipole_moment_D": 0.42, "highest_filled_level_eV": -5.61, "orbital_gap_eV": 3.4, "zero_point_energy_kJ_per_mol": 26.5, "entropy_at_298_K_J_per_mol_K": 214, "strongest_harmonic_infrared_bands_[cm⁻¹,km/mol]": [[760, 200], [1815, 93], [1857, 324]], "atoms_Å": "Al 0.000 0.000 0.000; H -0.313 0.909 1.281; H 1.532 -0.259 -0.386"}}, {"species": "iBu", "name": "isobutyl radical", "formula": "C4H9", "smiles": "[CH2]C(C)C", "spin": "doublet", "⟨S²⟩_in_ωB97M-V": 0.753}], "run_times": ["search over shapes, conformers and spins, with the learned potential OrbMol-v2, 3 runs (3 to 16 atoms): 13 to 86 s each on 4 vCPUs (AMD EPYC).", "PBE0-D3(BJ) relaxations and vibrations, in the DFT code, 3 runs (3 to 16 atoms): 16 to 209 s each on 4 vCPUs (AMD EPYC).", "single points in four functionals, with PBE0's charges and bond orders, in the DFT code, 3 runs (3 to 16 atoms): 10 to 140 s each on 4 vCPUs (AMD EPYC).", "CCSD(T) in a triple-zeta basis, and MP2 in a quadruple-zeta one, in the DFT code (16 atoms): 51 s on 16 vCPUs (AMD EPYC).", "CCSD(T) in a triple-zeta basis, and MP2 in a quadruple-zeta one, in the DFT code (3 atoms): 10 s on 4 vCPUs (AMD EPYC).", "CCSD(T) in a triple-zeta basis, and MP2 in a quadruple-zeta one, in the DFT code (13 atoms): 80 s on 8 vCPUs (AMD EPYC).", "PBE0-D3(BJ) single points of the two unrelaxed fragments, in the DFT code (3 atoms): 7 s on 4 vCPUs (AMD EPYC)."]}